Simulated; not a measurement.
{"formula": "Na2PdPb", "space_group": "C2/m", "property": "Bader charges", "method": {"name": "r²SCAN, with Bader's analysis of the density", "program": "our DFT code", "known_error": "In our tests on over 100 crystals, our DFT code's and VASP's mean charges of an element differed by 0.01 e in the median, and by about 0.3 e at most, in perchlorates, where our DFT code's match a calculation with all the electrons."}, "notes": ["A Bader charge is not an oxidation state: in a salt it's usually smaller, and in an alloy it also counts how the atoms share the space.", "Our own script averages the atoms' charges, and gives any maximum of the density on a bond between two like atoms of a non-metal or metalloid to those atoms.", "Electrons between the atoms, as in an electride, count as an atom's unless the density has a maximum there.", "The values leave out spin–orbit coupling."], "caution": "The crystal's structure or ground state is in some doubt; see the notes after the results.", "structure": {"cell": {"a": 11.098, "b": 4.933, "c": 8.303, "beta": 115.98}, "sites": [["Na", "2a", 0, 0, 0], ["Na", "2c", 0, 0, 0.5], ["Na", "4i", 0.3662, 0, 0.1809], ["Pd", "4i", 0.2206, 0, 0.3954], ["Pb", "4i", 0.3216, 0, 0.7599]], "relaxed_in": "r²SCAN", "starting_structure": "a calculated one from the Alexandria database"}, "values": {"mean_charges_e": {"Na": 0.77, "Pd": -0.77, "Pb": -0.76}, "mean_basin_volumes_Å3": {"Na": 11.7, "Pd": 31.1, "Pb": 47.6}}, "ground_state": {"method": "r²SCAN", "program": "our DFT code", "energy_above_hull_meV_per_atom": 22, "magnetic_order": "none"}, "notes_on_the_results": {"notes": ["The remaining notes are on the crystal's structure and ground state.", "Learned potentials relaxed some other structures of this formula and put them higher, and DFT didn't calculate them, so one may still be lower."]}, "run_times": {"this_property": ["Our DFT code, r²SCAN single point with Bader charges (8 atoms, 450 k-points): 16 s on 16 vCPUs (Intel Xeon)."]}}